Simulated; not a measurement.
{"material": "amorphous Y₀.₉Al₀.₁O₁.₅ on Si", "family": "amorphous insulators on silicon, germanium and other cubic channels", "design": {"channel": "Si", "host": "Y", "guest": "Al", "share": 0.1, "nitrogen": 0}, "what": "band alignment of amorphous Y₀.₉Al₀.₁O₁.₅ and Si(001), as the mean of 10 stacks", "method": "A stack is periodic, with two abrupt interfaces on Si(001), and has no native oxide, interlayer, hydrogen or fixed charge. The insulator has just enough extra anions to take the electrons of the faces' cut bonds. The insulator was melted and quenched between the faces by the learned potential PET-MAD, with every mass set to 25 u, under restraints that keep the channel whole, its back bonds free of anions, the anions apart and the film unpolarised. Then r²SCAN relaxed it for up to about eight steps at one k-point, with the channel's inner planes held, and lined up the two sides by the potentials at their atoms. The insulator's edges are medians over 6 cells of the glass alone, which PET-MAD quenched and r²SCAN relaxed. They are from PBE0 with 1/ε∞ of exact exchange, in one snapshot of PET-MAD's zero-point and 300 K vibrations. The channel's edges are HSE06's at r²SCAN's lattice, with the valence edge raised as spin–orbit coupling raises r²SCAN's. The code is our DFT code, but for the channel's lattice and spin–orbit shift and the glass's ε∞, which are VASP's. The optical permittivity is from r²SCAN in VASP.", "check_against_measurements": {"summary": "This method failed its check, against internal photoemission from one group on 12 channels and photoemission from seven groups on silicon. Between channels, a change in the insulator's conduction edge over the channel's valence edge was 0.68 eV off (root mean square), where 0.5 was allowed and predicting no change gives 0.70. A change of insulator was 0.69 eV off for electrons, against 0.64, and 0.87 for holes, against 0.92. Without silica, both were about twice as far off as predicting no change. Against internal photoemission, the conduction edges of insulators other than silica lay 0.5 eV too low on silicon, on average, and 0.5 eV too high on germanium. Barriers for holes were 0.7 eV too high on average, and Al₂O₃'s and HfO₂'s on silicon 0.9 to 2.3 eV too high. Nine of the alloy channels weren't compared, SiGe among them. The channel's gap, which the barrier for electrons subtracts, is unchecked, as are the density, the permittivity and the bonds.", "properties": {}}, "caveats": ["The potential feels no long-range field, and it sets where the ions near the interface end up, and so the interface's dipole. Melting eight pairs again in r²SCAN moved their mean barriers by up to 0.7 eV, and the standard errors leave that out.", "A stack has a gap if r²SCAN gives it over 0.3 eV at its one k-point. The others are averaged in, and the mean is unsound if they are the majority.", "By our own rule, a cell is partly crystallised if its cations' strongest Bragg peak is over half a perfect crystal's. Glassy ones have 0.15 to 0.4 of it, and some lie between.", "The hybrid's gaps of these glasses can miss those of real films by about 2 eV either way. Silica's is 9.9 eV against a measured 8.9 (Afanas'ev and Stesmans, 2000)."], "against_photoemission": "This very pair wasn't compared. In the check's Y₂O₃ on Si, the insulator's conduction edge over the channel's valence edge is 0.13 eV below the median of 2 series of measurements (whose values span 0.4 eV), and the barrier for holes is 0.14 eV below the median of 2 series of measurements (whose values span 0.8 eV). This design may miss by another amount.", "percent_of_stacks_with_a_gap": 100.0, "channel_gap_ev": 1.117, "values": {"electron_barrier_ev": 1.835, "hole_barrier_ev": 2.892, "insulator_gap_ev": 5.844, "density_g_cm3": 4.79, "optical_permittivity": 3.676}, "standard_errors_of_sampling": {"electron_barrier_ev": 0.147, "hole_barrier_ev": 0.096, "insulator_gap_ev": 0.128, "density_g_cm3": 0.037, "optical_permittivity": 0.026}, "standard_deviation_between_stacks_ev": 0.27, "with_the_glass_edges_from": {"r2scan": {"electron_barrier_ev": 1.232, "hole_barrier_ev": 1.773}, "hse06": {"electron_barrier_ev": 1.499, "hole_barrier_ev": 2.511}, "dielectric_dependent_pbe0_at_rest": {"electron_barrier_ev": 1.906, "hole_barrier_ev": 3.015}}, "partly_crystallised_but_counted_with_the_rest": {"stacks": "1 of 10", "cells_of_the_glass": "1 of 6"}, "definitions": "The barrier for holes is the channel's valence edge less the insulator's, and that for electrons is the insulator's conduction edge less the channel's. By our own rule, the glass's valence edge passes over one filled level for every 20 anions, which in oxides usually puts it 0.2 to 0.7 eV under the highest, and with nitrogen can put it further. Its conduction edge passes over up to as many empty levels that are spread over fewer than ten atoms.", "run_times": ["r²SCAN and HSE06 on the channel's crystal in our DFT code (8 atoms): 26 s on 16 vCPUs (Intel Xeon).", "melt, quench and vibrations of the glass with PET-MAD, 6 runs (100 atoms): 1,407 to 1,757 s each on 4 vCPUs (AMD EPYC).", "r²SCAN relaxation of the glass in our DFT code, 6 runs (100 atoms): 154 to 314 s each on 16 vCPUs (AMD EPYC).", "levels of the glass in our DFT code, once with HSE06 and twice with dielectric-dependent PBE0, 6 runs (100 atoms): 286 to 358 s each on 16 vCPUs (AMD EPYC, Intel Xeon).", "melt and quench of the insulator on the channel with PET-MAD, 10 runs (214 atoms): 982 to 1,627 s each on 16 vCPUs (AMD EPYC).", "r²SCAN relaxation of the stack in our DFT code, 10 runs (214 atoms): 129 to 300 s each on 16 vCPUs (AMD EPYC, Intel Xeon)."]}